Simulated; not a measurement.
{"formula": "KMoF6", "space_group": "Immm", "property": "magnetocrystalline anisotropy and orbital moments", "method": {"name": "r²SCAN with spin–orbit coupling", "program": "dft", "known_error": "Our tests hardly cover such a crystal, and so don't give its error."}, "notes": ["These values belong to the calculated collinear order, which may well not be the real one, and another order would have others.", "With 4d and 5d ions we have set three insulators against measurements, whose sizes are uncertain by a factor of two or three. For SrRu₂O₆ and NaOsO₃ r²SCAN gave the measured easy axis, but a smaller size, by up to about five times, or fifteen with canting left out. For (NH₄)₂ReF₆, with rubidium standing in for its ammonium, it gave about twice the size that a powder's susceptibility suggests, and the other sign.", "The finest k-mesh has 343 points, with a smearing of 0.05 eV.", "An element's sites are numbered as they come in the structure.", "The remaining notes are on the crystal's structure and ground state.", "The gap in r²SCAN+U may be too narrow, but a U on Mo or W can also open a gap in a crystal that is really a metal.", "r²SCAN+U can choose the wrong magnetic order, or give one to a crystal that really has none.", "A U can give moments to a compound with one d electron that really has none, as it does the metal SrVO₃, and VO₂, whose ions really pair.", "With a U, an order of the d orbitals can distort a crystal far more than it really does."], "caution": "Some of these results are doubtful; see the notes after them.", "values": {"spin_magnetisation_T": 0.06}, "structure": {"cell": {"a": 6.294, "b": 6.541, "c": 9.042}, "sites": [["K", "2a", 0, 0, 0], ["Mo", "2c", 0.5, 0.5, 0], ["F", "4i", 0, 0, 0.289], ["F", "8n", 0.294, 0.2918, 0]], "relaxed_in": "r²SCAN+U (U = 2.7 eV on Mo)", "starting_structure": "a guess, made by putting other elements into another crystal's structure, and relaxing or resizing it with learned potentials"}, "ground_state": {"method": "r²SCAN+U", "program": "dft", "energy_above_hull_meV_per_atom": 20, "magnetic_order": "ferromagnetic", "kind_of_order_is_decided_in_this_method": false}, "notes_on_the_results": {"notes": ["These values may be far off, even in sign, since it is an insulator whose Mo has 1 of one spin's d orbitals, and none of the other's, over 80% full.", "The anisotropy is from self-consistent runs with spin–orbit coupling, since second variation fails for it. In r²SCAN, without the coupling, the spin moments within atomic spheres are Mo 0.52, F1 0.04 μB. This calculation leaves out the U, so its moments and gap differ from the ground state's. Without spin–orbit coupling, and on a rough k-mesh, the gap is about 0.6 eV. With the coupling, the narrowest in the self-consistent runs is 0.53 eV.", "The easiest direction comes out as c. Spins along b cost 0.274 meV per magnetic atom more, and along a, the hardest, 1.308. The barrier between the first two is K = 0.235 MJ/m³. In our tests on insulators semilocal functionals have missed by as much as this K, so which direction is easiest is in some doubt.", "No orbital moments are given, since they come from second variation, which fails for this crystal.", "The anisotropy field 2|K|/M would be 9.5 T and the hardness 8.69, but no field, magnetic hardness or energy product is given as a value where μ₀M is under 0.2 T.", "The anisotropy is for 0 K, and includes the dipolar energy. The anisotropy belongs to the distorted crystal, and can be quite different in space group Fm-3m, with which the relaxation began.", "The remaining notes are on the crystal's structure and ground state.", "The crystal's relaxation began in space group Fm-3m with 8 atoms in the primitive cell, and didn't keep that symmetry.", "The crystal lies 20 meV per atom above another structure of this formula, one built by analogy with a form of KCrF₆, in space group P-1.", "The magnetic order is undecided, since the lowest states are too close to rank with confidence."]}, "run_times": {"this_property": ["r²SCAN single point with force-theorem magnetic anisotropy, stopped by an error (8 atoms, 48 k-points, spin-polarised): 10 s on 16 vCPUs (Intel Xeon).", "r²SCAN single point, 2 runs (8 atoms, spin-polarised): 8 s (48 k-points) and 10 s (75 k-points) on 4 vCPUs (AMD EPYC).", "pymatgen, Ewald sums of magnetic dipoles: 2 s on 4 vCPUs (AMD EPYC).", "r²SCAN+SOC single point, 3 runs (8 atoms, 75 k-points): 37 to 40 s each on 4 vCPUs (AMD EPYC), summing to 1.9 min.", "r²SCAN+SOC single point, 3 runs (8 atoms, 7×7×7 k-mesh): 38 to 62 s each on 16 vCPUs, summing to 2.4 min.", "Together these used 50 vCPU-minutes."]}}